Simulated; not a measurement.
{"formula": "Tl2PbCr2O8", "space_group": "R-3m", "property": "Seebeck coefficient against doping and temperature", "of": {"carriers": "electrons"}, "method": {"name": "Boltzmann equation at a constant relaxation time, on HSE06's bands with spin–orbit coupling, as our own script fitted them to its levels and r²SCAN's", "program": "The DFT code and BoltzTraP2 26.3.1", "known_error": "In our only tests with gaps over 1 eV in r²SCAN, on three oxides and TiCoSb, whose gaps reach 2.2 eV, it fell short of all 14 measured coefficients, typically by a third."}, "notes": ["BoltzTraP2 interpolated the bands from 179 k-points that symmetry leaves distinct, and misses further points near the edges by about 1 meV.", "Each mass is that of one parabolic band with as many electrons and the same conductivity or Seebeck coefficient.", "While one sign of carrier conducts, the coefficient depends on how the relaxation time changes with energy, and not on its length. The second set of values has scattering in proportion to the density of states, which in doped crystals missed measurements by more, nearly always falling short, and sometimes had the wrong sign.", "The highest power factor is sought among the dopings of 10¹⁷ to 10²¹ per cm³ that give the coefficient the carriers' own sign, and leave the Fermi level within 0.5 eV of the gap.", "Doping only moves the Fermi level in the static crystal's bands, which is crude at 10²¹ per cm³. Phonon drag and polarons are left out, and whether the crystal can be so doped or so heated isn't calculated.", "The remaining notes are on the crystal's structure and ground state.", "The gap in r²SCAN is typically 20 to 30% too narrow, by our tests.", "With spin–orbit coupling a gap in r²SCAN is usually too narrow, so it needn't be nearer the real one than the gap without."], "caution": "Some of these results are doubtful; see the notes after them.", "values": {"net_doping_per_cm3": [1e+18, 1e+19, 1e+20, 1e+21], "seebeck_coefficient_microvolt_per_K": {"300 K": [-594, -396, -200, -40], "600 K": [-659, -460, -263, -88], "900 K": [-703, -505, -308, -128]}, "seebeck_coefficient_with_scattering_by_density_of_states_microvolt_per_K": {"300 K": [-573, -376, -186, -22], "600 K": [-636, -438, -240, -47], "900 K": [-668, -470, -272, -76]}, "seebeck_coefficient_by_axis_microvolt_per_K": {"a": {"300 K": [-595, -396, -200, -40], "600 K": [-658, -460, -262, -87], "900 K": [-702, -504, -307, -126]}, "c": {"300 K": [-563, -366, -179, -80], "600 K": [-684, -486, -296, -156], "900 K": [-768, -570, -376, -201]}}, "conductivity_over_relaxation_time_1e18_per_ohm_m_s": {"300 K": [0.019, 0.19, 1.9, 16], "600 K": [0.018, 0.18, 1.7, 15], "900 K": [0.016, 0.16, 1.6, 14]}, "conductivity_over_relaxation_time_by_axis_1e18_per_ohm_m_s": {"a": {"300 K": [0.028, 0.28, 2.8, 23], "600 K": [0.026, 0.26, 2.6, 22], "900 K": [0.024, 0.24, 2.3, 20]}, "c": {"300 K": [0.00065, 0.0064, 0.057, 0.58], "600 K": [0.00057, 0.0057, 0.057, 0.69], "900 K": [0.00065, 0.0065, 0.066, 0.79]}}, "fermi_level_above_the_conduction_band_bottom_eV": {"300 K": [-0.12, -0.06, 0.01, 0.17], "600 K": [-0.29, -0.17, -0.04, 0.16], "900 K": [-0.47, -0.29, -0.11, 0.14]}, "conductivity_mass_in_electron_masses": {"300 K": [1.5, 1.5, 1.5, 1.8], "600 K": [1.6, 1.6, 1.6, 1.9], "900 K": [1.8, 1.8, 1.8, 2.0]}, "seebeck_mass_in_electron_masses": {"300 K": [2.2, 2.2, 2.1, 1.3], "600 K": [1.8, 1.8, 1.8, 1.6], "900 K": [1.7, 1.7, 1.7, 1.6]}, "highest_power_factor_over_relaxation_time_1e10_W_per_m_K2_s": {"300 K": 7.7, "600 K": 15, "900 K": 23}, "doping_at_that_power_factor_per_cm3": {"300 K": 1e+20, "600 K": 3e+20, "900 K": 6e+20}, "seebeck_coefficient_at_that_power_factor_microvolt_per_K": {"300 K": -168, "600 K": -170, "900 K": -159}, "gap_of_these_bands_eV": 2.91}, "structure": {"cell": {"a": 5.747, "c": 21.72}, "sites": [["Tl", "6c", 0, 0, 0.2008], ["Pb", "3a", 0, 0, 0], ["Cr", "6c", 0, 0, 0.3959], ["O", "6c", 0, 0, 0.3211], ["O", "18h", 0.1569, 0.8431, 0.5794]], "relaxed_in": "r²SCAN", "starting_structure": "a calculated one from the Materials Cloud three-dimensional crystals database, as copied in the data set Massive Atomic Diversity"}, "ground_state": {"method": "r²SCAN", "program": "dft", "energy_above_hull_meV_per_atom": 0, "magnetic_order": "none"}, "notes_on_the_results": {"notes": ["The bands are r²SCAN's, corrected by a fit to HSE06's own levels at 35 k-points. Near the edges the fit misses a point that is left out of it by about 8 meV, on average.", "The bands have a gap of 2.91 eV, against a gap of 2.11 eV in r²SCAN with spin–orbit coupling.", "Within 0.3 eV of their bottom, the conduction bands have minima at Γ (one valley) and at Γ (one valley, 0.25 eV higher).", "The values without an axis are for grains of all orientations side by side. It can conduct under 5% as well along c as it does at best, so the coefficient there is of little use."]}, "run_times": {"this_property": ["r²SCAN+SOC single point with band energies, 6 runs (13 atoms, 50 k-points): from 9 s (bands at 5 k-points) to 31 s (bands at 69 k-points) on 16 vCPUs (Intel Xeon), summing to 1.9 min.", "Gaussian-process model of a hybrid's correction to the bands, 3 runs: 1 s each on 4 vCPUs (Intel Xeon), summing to 3 s.", "HSE06+SOC single point with band energies, 2 runs (13 atoms, 25 k-points, light settings): 2.0 min (bands at 18 k-points) and 3.2 min (bands at 12 k-points) on 16 vCPUs (Intel Xeon).", "BoltzTraP2, band interpolation and Boltzmann transport (13 atoms, 10 bands, 179 irreducible k-points): 5 s on 4 vCPUs (Intel Xeon).", "BoltzTraP2, band interpolation and search for valleys (13 atoms, 10 bands, 179 irreducible k-points): 2 s on 4 vCPUs (Intel Xeon).", "Together these used 1.9 vCPU-hours."]}}